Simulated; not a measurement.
{"formula": "Y6Bi3Sb2Se", "space_group": "C2/m", "property": "Bader charges", "method": {"name": "r²SCAN+rVV10, with Bader's analysis of the density", "program": "our DFT code", "known_error": "In our tests on over 100 crystals, our DFT code's and VASP's mean charges of an element differed by 0.01 e in the median, and by about 0.3 e at most, in perchlorates, where our DFT code's match a calculation with all the electrons."}, "notes": ["A Bader charge is not an oxidation state: in a salt it's usually smaller, and in an alloy it also counts how the atoms share the space.", "Our own script averages the atoms' charges, and gives any maximum of the density on a bond between two like atoms of a non-metal or metalloid to those atoms.", "Electrons between the atoms, as in an electride, count as an atom's unless the density has a maximum there.", "The values leave out spin–orbit coupling."], "structure": {"cell": {"a": 19.02, "b": 4.363, "c": 8.733, "beta": 103.4}, "sites": [["Y", "4i", 0.1625, 0, 0.5845], ["Y", "4i", 0.1677, 0, 0.0804], ["Y", "4i", 0.4996, 0, 0.2567], ["Bi", "2a", 0, 0, 0], ["Bi", "4i", 0.3328, 0, 0.6651], ["Sb", "4i", 0.3346, 0, 0.1688], ["Se", "2c", 0, 0, 0.5]], "relaxed_in": "r²SCAN+rVV10", "starting_structure": "a calculated one from the Alexandria database"}, "values": {"mean_charges_e": {"Y": 1.72, "Bi": -1.71, "Sb": -1.82, "Se": -1.54}, "mean_basin_volumes_Å3": {"Y": 17.0, "Bi": 43.4, "Sb": 42.2, "Se": 35.5}}, "ground_state": {"method": "r²SCAN+rVV10", "program": "our DFT code", "energy_above_hull_meV_per_atom": 9, "magnetic_order": "none"}, "run_times": {"this_property": ["Our DFT code, r²SCAN+rVV10 single point with Bader charges (12 atoms, 288 k-points): 22 s on 16 vCPUs (AMD EPYC)."]}}